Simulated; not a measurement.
{"property": "binding of a point defect to a dislocation", "host": "Si", "host_structure": "diamond-cubic", "dislocation": "perfect 60° dislocation", "burgers_vector": "1/2⟨110⟩, 3.85 Å long", "line": "⟨110⟩", "glide_plane": "{111}", "form": "glide set, with a 5/7 ring and its core atoms paired along the line (rings as seen along the line)", "defect": "Ag in place of Si", "series": ["Substitutes for Si, and its vacancy, at the perfect 60° dislocation (glide set) in Si, by defect", "Ag in place of Si at the dislocations of Si, by dislocation", "Substitutional Ag at the perfect 60° dislocation (glide set) in diamond-cubic elements, by host"], "definition": "The defect's energy in the perfect crystal less that at its best place found at the core, each over the same cell without it, so that a positive value means attraction. The defect is defined by the atoms added and removed, and may take any shape. The main value has the Fermi level at the middle of each method's own gap, and on each side the charge that HSE06 makes stable there, among those found. The cores' own bands keep their filling.", "cell": "A periodic cell of 576 atoms, 15.4 Å long along the line, has two straight dislocations of opposite sign. Each lies 18 Å from the nearest other, and the cell was strained to cancel its mean stress, except along the line. They were begun undissociated, and the cell is too small for widely split partials. One dislocation takes the defect.", "method": "Plane-wave PAW DFT in our DFT code, at 0 K, with no vibrations or spin–orbit coupling. Every run has a cutoff of 330 eV (the middle of its fade, and below the program's default for many elements) and Gaussian smearing of 0.01 eV. r²SCAN relaxed the structures, at its own lattice. The values in HSE06 and a dielectric-dependent r²SCAN hybrid (8.5% exact exchange, which is 1/ε∞ in r²SCAN) are single points on those. Each supercell's energy follows our DFT code's search for lower electronic states, magnetic ones included. The reference is a perfect supercell of 576 atoms with the same length along the line. Forces are under 0.02 eV/Å, at the k-point (¼, ¼, ¼). Charged cells have Kumagai and Oba's correction, with r²SCAN's static permittivity (a mean of 11.7), and the two cells are aligned by the potential at the atoms farthest from the cores. A charge counts only where our own test finds its carriers bound to the defect, and not spread through the cell or along a core. A carrier that only a hybrid's own relaxation would trap is missed.", "search": "At the core the learned potential PET-MAD made 79 relaxations, from unlike sites and from random leaps. At each charge of the main search another learned potential relaxed 59 starts. DFT relaxed 16 structures: the lowest of those and some sites picked for their strain or bonding, and at other charges its own lowest and some with a bond opened. The perfect crystal was searched likewise, with 11 in DFT.", "known_errors": "This kind of calculation missed its small check against measurements. In Si, r²SCAN binds neutral O 44% and neutral B 90% more strongly than measured, and neutral Au 53% more weakly, though measurements average over sites. A weaker check of sites, mostly against images of nitride alloys, passed with 9 of 10: in eight cases in GaN, AlN and diamond (four from one experiment) r²SCAN puts the solute on the observed side of the core, as its size alone would, and in GaN it picks the dislocation that gathers more Al, but not the one that gathers more Mg. Binding energies in other hosts, and the charge levels, are unchecked. In 15 repeats, a cell with 1.8 times the atoms changed r²SCAN's binding by 0.025 eV (3%) on average, and by up to 0.08 eV (20%) for a charged dopant in GaAs. In 5, a longer line changed it by 0.016 eV (1%) on average. In 29 random cases, two searches from different seeds, one twice as wide and neither with exchanges of atoms, gave main values within 0.05 eV in 25. For a vacancy and an interstitial in SiC they differed by 0.6 and 0.7 eV (19 and 66%). In 6 cases the energy at some charge differed by over 0.1 eV, so the other charges and the levels are less sure. On 67 bindings in 14 semiconductors, r²SCAN in VASP differed by 0.024 eV (2%) on average, and at most by 0.18 eV (43%), for Cu in InP. That leaves out five in which VASP ended in another spin state, and those in which it gave no value. In 58 tests of r²SCAN, PBEsol and RPBE on small cells, these settings gave forces within 0.5% of those at 600 eV with the default cores.", "doubts": ["Some of these results are doubtful; see the notes after them."], "charge": {"at_the_core": 1, "in_the_perfect_crystal": 0}, "binding_energy_eV": {"r²SCAN": 1.66, "HSE06": 1.85, "dielectric-dependent r²SCAN hybrid": 1.7}, "agreement": "All find attraction. They span 0.19 eV, or 11% of their mean size.", "by_charge": {"+3": {"r²SCAN at the core": "leaves holes in a band", "r²SCAN in the perfect crystal": "4 Si at 2.48–2.49 Å, 0.0 μB, and metastable, as freeing carriers to a band gains 0.32 eV"}, "+2": {"r²SCAN at the core": "not calculated", "r²SCAN in the perfect crystal": "4 Si at 2.47–2.49 Å, 1.0 μB, and metastable, as freeing carriers to a band gains 0.10 eV"}, "+1": {"r²SCAN at the core": "4 Si at 2.44–2.47 Å, 0.0 μB", "r²SCAN in the perfect crystal": "4 Si at 2.45–2.46 Å, 0.0 μB", "binding_eV": {"r²SCAN": 1.96, "HSE06": 2.26}}, "0": {"r²SCAN at the core": "4 Si at 2.43–2.47 Å, 1.0 μB", "r²SCAN in the perfect crystal": "4 Si at 2.46 Å, 3.0 μB", "binding_eV": {"r²SCAN": 1.67, "HSE06": 1.8}}, "−1": {"r²SCAN at the core": "4 Si at 2.38–2.53 Å, 0.0 μB", "r²SCAN in the perfect crystal": "4 Si at 2.42 Å, 0.0 μB", "binding_eV": {"r²SCAN": 1.54, "HSE06": 1.6}}, "−2": {"r²SCAN at the core": "not calculated", "r²SCAN in the perfect crystal": "4 Si at 2.40–2.41 Å, 1.0 μB, and metastable, as freeing carriers to a band gains 0.13 eV"}}, "charge_levels": {"about": "Transitions between the charges that count, in eV above the perfect crystal's valence edge, so with no shallow, hydrogen-like ones. HSE06 has only the charges that r²SCAN makes stable, or nearly so, in or near its gap, at the core or in the crystal. The core's are given only within the window in which the clean core stays neutral, as judged by the clean array's bands and by opening a bond to trap two carriers.", "r²SCAN": {"crystal's_gap": 0.77, "in_the_perfect_crystal": {"+1/0": 0.08, "0/−1": 0.55}, "window": [0.21, 0.34], "at_the_core": "none found", "binding_eV_with_the_Fermi_level_at_the_window's_ends": [1.84, 1.71]}, "HSE06": {"crystal's_gap": 1.15, "in_the_perfect_crystal": {"+1/0": 0.16, "0/−1": 0.78, "−1/−2": 1.13}, "window": [0.23, 0.73], "at_the_core": {"+1/0": 0.63}, "binding_eV_with_the_Fermi_level_at_the_window's_ends": [2.19, 1.8]}}, "by_place": {"about": "r²SCAN's binding at each unlike place that it relaxed, with the charge −1 there and in the perfect crystal. It leaves out 3 where the defect didn't hold that charge or the other dislocation changed, which may be lower.", "columns": ["x from the core's middle (Å)", "y", "the clean site's volume (% over the crystal's)", "nearest atoms", "binding (eV)"], "rows": [[-0.5, 0.3, 2.6, "4 Si at 2.38–2.53 Å", 1.54], [-0.6, -0.9, 2.6, "4 Si at 2.43–2.61 Å", 1.29], [-0.4, -3.7, 15.1, "4 Si at 2.48–2.53 Å", 1.28], [-9.8, 8.7, 0.2, "4 Si at 2.42 Å", 0.14, "between the dislocations"]]}, "structures_in_r²SCAN": {"about": "Of the main states. Atoms are given in Å from the guest, with z along the line, and at the core y normal to {111}. The crystal's nearest neighbours are 2.36 Å apart. A Löwdin charge depends on its basis, and suits only a comparison of the two places.", "clean_core": {"period_ang": 7.7, "in_7.70_ang_of_line": {"rings_of_3_4_5_or_7_atoms": {"5": 5, "7": 6}, "atoms_without_their_four_usual_neighbours": {}}, "shortest_and_longest_bonds_ang": {"Si–Si": [2.28, 2.54]}, "least_and_greatest_bond_angle_deg": [91, 138]}, "at_the_core": {"ang_from_the_core's_middle": 2.6, "side": "the extra half-plane's (compressed)", "clean_site's_Voronoi_volume_percent_over_the_crystal's": -0.3, "clean_site's_neighbours": {"Si": 4}, "electron's_potential_energy_at_the_clean_site_over_the_far_atoms'_eV": 0.26, "nearest_atoms": "4 Si at 2.44–2.47 Å", "ang_off_its_site": 0.32, "host_atoms_that_moved_over_0.3_bonds": 0, "Lowdin_charge_e": 0.72, "moment_added_to_the_cell_muB": 0.0, "charge_correction_eV": 0.06, "atoms": ["Ag 0.00 0.00 0.00", "Si -0.99 0.93 2.02", "Si -0.68 1.19 -2.01", "Si 2.09 1.08 -0.74", "Si 0.49 -1.88 1.52", "Si -2.77 0.14 -1.74", "Si 3.05 0.28 1.25", "Si -1.31 -3.00 0.53", "Si 2.74 -2.02 1.00", "Si -2.40 -2.19 -1.51", "Si -3.06 0.01 2.08", "Si -1.00 3.26 1.75", "Si 0.09 0.36 3.94", "Si 0.14 0.47 -4.02", "Si 2.22 3.36 -0.46", "Si 2.19 1.11 3.31", "Si -4.05 0.87 0.11", "Si 3.22 0.22 -2.61", "Si -0.99 3.46 -2.07", "Si -2.64 -2.32 2.35"]}, "in_the_perfect_crystal": {"nearest_atoms": "4 Si at 2.46 Å", "ang_off_its_site": 0.0, "host_atoms_that_moved_over_0.3_bonds": 0, "Lowdin_charge_e": 0.69, "moment_added_to_the_cell_muB": 3.0, "guest's_Hirshfeld_moment_muB": 0.48, "relaxation_volume_from_the_cell's_pressure_ang3": 4.9, "atoms": ["Ag 0.00 0.00 0.00", "Si 1.16 -0.83 2.00", "Si 1.16 -0.83 -2.01", "Si 0.00 2.46 0.00", "Si -2.32 -0.82 0.00", "Si 0.00 0.00 3.86", "Si 0.00 0.00 -3.86", "Si -1.12 3.16 1.93", "Si -3.35 0.00 1.93", "Si 2.23 3.15 0.00", "Si -1.12 3.16 -1.94", "Si 3.35 0.00 1.93", "Si -3.35 0.00 -1.94", "Si 3.35 0.00 -1.93", "Si -2.23 -3.16 0.00", "Si 1.12 -3.16 1.93", "Si 1.12 -3.16 -1.93"]}}, "notes_on_the_results": {"doubts": ["In r²SCAN the clean cell would itself take up charge at that Fermi level, so the neutral line isn't the true reference there."]}, "run_times": ["r²SCAN relaxation of the host alone in the dipole's cell, with a search for lower electronic states, in our DFT code (576 atoms): 521 s on 32 vCPUs (Intel Xeon).", "a search of a defect's sites and shapes, with the learned potential PET-MAD, 2 runs (576 atoms): 266 to 321 s each on 16 vCPUs (Intel Xeon).", "r²SCAN relaxation of the defect in the dipole's cell, with a search for lower electronic states, in our DFT code, 16 runs (576 atoms): 42 to 173 s each on one H100.", "relaxations with a learned potential, and not DFT, 10 runs (576 atoms): 3 to 13 s each on one shared H100.", "HSE06 single point of the defect in the dipole's cell, with a search for lower electronic states, in our DFT code, 3 runs (576 atoms): 56 to 68 s each on one H100.", "HSE06 single point of the host alone in the dipole's cell, with a search for lower electronic states, in our DFT code (576 atoms): 46 s on one H200.", "r²SCAN relaxation of carriers that the clean core traps, in the dipole's cell, with a search for lower electronic states, in our DFT code, 2 runs (576 atoms): 480 to 506 s each on 32 vCPUs (AMD EPYC).", "dielectric-dependent r²SCAN hybrid single point of the defect in the dipole's cell, with a search for lower electronic states, in our DFT code (576 atoms): 67 s on one H100.", "dielectric-dependent r²SCAN hybrid single point of the host alone in the dipole's cell, with a search for lower electronic states, in our DFT code (576 atoms): 60 s on one H200.", "r²SCAN relaxation of the host alone in the perfect supercell, with a search for lower electronic states, in our DFT code (576 atoms): 321 s on 32 vCPUs (AMD EPYC).", "r²SCAN relaxation of the defect in the perfect supercell, with a search for lower electronic states, in our DFT code, 11 runs (576 atoms): 48 to 95 s each on one H100.", "HSE06 single point of the defect in the perfect supercell, with a search for lower electronic states, in our DFT code, 6 runs (576 atoms): 55 to 414 s each on one H100.", "HSE06 single point of the host alone in the perfect supercell, with a search for lower electronic states, in our DFT code (576 atoms): 47 s on one H100.", "dielectric-dependent r²SCAN hybrid single point of the defect in the perfect supercell, with a search for lower electronic states, in our DFT code (576 atoms): 101 s on one H100.", "dielectric-dependent r²SCAN hybrid single point of the host alone in the perfect supercell, with a search for lower electronic states, in our DFT code (576 atoms): 56 s on one H200."]}